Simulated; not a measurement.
{"material": "amorphous Si₄O₅N₂", "defect": "Al in place of Si", "method": "These results are calculated by density functional theory, in the hybrid HSE06 unless a key names another functional. The film is modelled by 6 periodic cells, with no surface, which were chosen from 32 for a low energy, a wide gap and few dangling bonds. First learned NEP potentials quenched them from the melt at about 4 K/ps and a chosen density, with springs against gas molecules, and the learned PET-MAD-S 1.6 annealed those. r²SCAN then aged each by keeping whichever of over 100 local disturbances lowered it, and r²SCAN+rVV10 relaxed it to zero stress. Plain r²SCAN then relaxed its atoms once more. Each site is a random Si atom of a cell. The film only relaxes about the defect, and isn't melted or annealed with it, so an impurity that was there during growth may be bonded otherwise. Our plane-wave PAW DFT code relaxed each charge at fixed volume and spin, first in r²SCAN (500 eV) from distorted starts and from the neighbouring charges' structures, and then in HSE06 (450 eV) from the best of those, at the k-point (¼, ¼, ¼), with Γ too for the band edges. Spin–orbit coupling and zero-point motion are left out. Charged cells have Kumagai and Oba's correction, and vertical levels that of Gake et al., both in our own code, with the film's dielectric constants from perturbation theory in r²SCAN, at Γ in one to three of its cells.", "known_error": "In our tests, mostly on vacancies, H and main-group guests in oxides and nitrides, a site's thermodynamic level in HSE06 moved by 0.05 eV in VASP at the same structures (root mean square), by 0.2 in a cell four times as large, and by 0.2 with 60% more starts, which moved a mean of six sites by 0.1. Most hardly moved, and a few by 1 eV or more. Those starts moved HSE06's vertical levels by 0.4 eV, and formation energies in both HSE06 and r²SCAN by 0.2, apart from two sites in Si₃N₄. Where we compared them, HSE06's gaps of such cells lay from about 1.5 eV under measured ones (SiO₂ and AlN) to about 1 over (Nb₂O₅), so whether a level near an edge is in a real film's gap isn't settled.", "check_against_measurements": "We found no measured level of an identified defect in an amorphous nitride. In HSE06, eleven vertical levels in amorphous oxides were 0.9 eV from measured absorption, photoemission and detrapping energies (root mean square), which misses our bar of 0.6, though an absorption also has the attraction that these leave out. The error in a change was 1.2 eV, against 2.1 for predicting none. HSE06's thermodynamic levels in two silicate glasses failed against redox potentials in melts: under 80% of pairs were in order, and changes were worse than predicting none. A melt compensates each charge and these cells don't, and the errors follow the defect's charge, by about 1 eV for each unit.", "warnings": ["Some of these results are doubtful; see the notes after them."], "definitions": "A level is the Fermi level at which two relaxed charges are equal in energy, whatever barrier lies between them. A vertical level keeps the atoms of its first charge, and has no attraction between electron and hole. Each method's edges are its own highest filled and lowest empty levels of the same cell with nothing added. They can be tail states, and they and the film's own traps can lie on the miscoordinated atoms that a fast quench leaves. U is the level at which a charge gains an electron less that at which it loses one. It is given only at sites where every carrier is on or beside the defect, and the spin on the Al changes in both steps with no bond between anions made or broken, so its mean needn't be the difference of the mean levels. A carrier counts as spread if under about half of it lies in a sphere of 15 atoms' volume. So small a cell can't hold a shallow, hydrogen-like state. A state with no unpaired electron is spin-restricted. Each method has its own state of each charge, which is the lowest that it found, except that one with a spread carrier has to be 0.7 eV lower to count, and one with a carrier trapped elsewhere 0.5 eV. Charges that weren't tried can be lower, as the film itself can trap further carriers. A bond is any contact within 0.45 Å of the covalent radii's sum that no third atom bridges at over 80°. Formation energies have the Fermi level at the method's own valence edge, and exchange atoms with fcc Al and Si. They leave out what the glass itself gained, where undoing the defect shows a gain. If the Al held all the change, its formal valence would be the charge plus 4. An atom's spin or share is that in its Voronoi cell.", "charges_tried": ["0", "−1"], "site": "5 of 6", "place_angstrom": [1.43, 1.13, 9.33], "bonds_of_the_Si_that_was_there_in_r2scan": "O at 1.60, O at 1.63, N at 1.70, N at 1.75 Å", "the_host_cells_atoms_by_number_of_bonds_in_r2scan": {"N": {"2": 1, "3": 19}, "O": {"2": 49, "3": 1}, "Si": {"4": 40}}, "structure_before_relaxing_made_from_the_r2scan_host": {"lattice_angstrom": [[11.436, -0.091, 0.064], [-0.092, 11.406, 0.148], [0.065, 0.148, 11.152]], "positions_angstrom": {"N1": [10.45, 8.49, 7.92], "N2": [9.74, 11.21, 1.17], "N3": [2.96, 6.52, 1.05], "N4": [5.6, 7.33, 1.32], "N5": [2.16, 5.39, 9.82], "N6": [3.51, 3.82, 0.92], "N7": [4.33, 5.38, 3.16], "N8": [11.22, 1.05, 9.98], "N9": [2.45, 9.31, 1.1], "N10": [0.33, 5.61, 5.06], "N11": [7.03, 7.51, 9.93], "N12": [4.31, 1.19, 1.29], "N13": [8.2, 6.93, 7.5], "N14": [7.2, 0.73, 1.1], "N15": [5.28, 9.98, 1.99], "N16": [6.26, 11.31, 6.02], "N17": [2.19, 2.65, 9.19], "N18": [9.1, 6.66, 4.91], "N19": [1.09, 6.95, 7.54], "N20": [9.8, 6.37, 9.81], "O21": [4.19, 5.6, 5.84], "O22": [6.23, 3.07, 0.58], "O23": [2.22, 8.06, 9.94], "O24": [4.86, 5.73, 10.52], "O25": [0.94, 4.33, 7.57], "O26": [7.29, 8.11, 3.23], "O27": [6.69, 2.39, 7.07], "O28": [11.41, 8.08, 5.4], "O29": [8.11, 5.45, 2.86], "O30": [5.93, 6.0, 7.82], "O31": [3.61, 6.83, 8.09], "O32": [10.62, 11.05, 7.28], "O33": [7.74, 1.95, 4.75], "O34": [1.38, 9.65, 6.94], "O35": [5.77, 0.77, 3.4], "O36": [5.89, 3.79, 4.95], "O37": [8.21, 4.31, 6.11], "O38": [3.22, 10.98, 3.24], "O39": [0.96, 0.05, 1.4], "O40": [11.27, 3.72, 9.96], "O41": [10.38, 4.05, 3.48], "O42": [2.35, 0.18, 10.29], "O43": [8.47, 3.08, 1.95], "O44": [10.83, 7.11, 2.96], "O45": [11.01, 2.24, 1.1], "O46": [3.73, 8.16, 3.11], "O47": [1.71, 4.38, 3.02], "O48": [0.44, 7.33, 0.61], "O49": [10.23, 5.76, 7.17], "O50": [0.22, 10.03, 10.8], "O51": [4.71, 2.51, 9.94], "O52": [1.6, 0.58, 7.84], "O53": [6.08, 8.7, 7.55], "O54": [3.87, 2.71, 3.37], "O55": [4.31, 1.54, 7.54], "O56": [10.2, 5.16, 1.26], "O57": [7.99, 11.05, 3.52], "O58": [0.58, 2.87, 4.9], "O59": [8.27, 10.01, 7.29], "O60": [7.67, 9.54, 1.24], "O61": [1.11, 0.33, 5.26], "O62": [4.05, 4.14, 7.96], "O63": [9.16, 7.47, 0.86], "O64": [9.38, 10.39, 9.61], "O65": [6.46, 6.28, 4.73], "O66": [7.49, 5.68, 11.44], "O67": [6.15, 11.28, 8.44], "O68": [10.83, 0.9, 3.4], "O69": [8.9, 2.52, 10.7], "O70": [1.83, 1.58, 3.05], "Si71": [0.71, 1.43, 4.19], "Si72": [5.82, 1.01, 7.18], "Si73": [3.29, 4.06, 2.65], "Si74": [7.16, 3.13, 5.7], "Si75": [1.98, 7.77, 0.42], "Si76": [6.14, 6.56, 11.08], "Si77": [6.46, 8.71, 1.93], "Si78": [10.53, 6.76, 1.38], "Si79": [0.43, 4.24, 4.03], "Si80": [8.2, 10.95, 1.85], "Si81": [5.21, 5.24, 4.64], "Si82": [10.77, 6.86, 4.54], "Si83": [9.67, 10.0, 8.05], "Si84": [0.43, 5.59, 6.76], "Si85": [7.76, 6.69, 3.84], "Si86": [3.83, 2.69, 8.61], "Si87": [10.4, 10.98, 10.72], "Si88": [9.7, 7.01, 8.34], "Si89": [2.21, 6.85, 8.86], "Si90": [10.54, 2.49, 10.7], "Si91": [0.77, 11.15, 6.87], "Si92": [4.67, 2.62, 0.38], "Si93": [5.69, 0.29, 1.81], "Si94": [3.62, 9.64, 2.38], "Si95": [8.71, 5.83, 6.33], "Si96": [0.4, 8.38, 6.9], "Si97": [3.38, 1.22, 2.77], "Si98": [1.27, 4.06, 9.17], "Si99": [7.68, 2.35, 0.74], "Si100": [6.68, 10.19, 7.3], "Si101": [4.44, 5.62, 7.44], "Si102": [7.05, 0.5, 4.37], "Si103": [8.53, 6.79, 10.74], "Si104": [6.75, 7.35, 8.24], "Si105": [4.18, 6.84, 2.22], "Si106": [1.48, 10.52, 0.4], "Si107": [9.27, 4.42, 2.36], "Si108": [3.35, 5.38, 11.11], "Si109": [11.04, 0.76, 1.8], "Al110": [1.43, 1.13, 9.33]}}, "gap_in_hse06_ev": 5.08, "gap_in_r2scan_ev": 4.14, "levels": [{"charges": "0/−1", "above_valence_edge_in_hse06_ev": 0.63, "below_conduction_edge_in_hse06_ev": 4.45, "above_valence_edge_in_r2scan_ev": 0.04, "notes_on_hse06": ["Here a carrier lies mainly on the film's atoms beyond the defect's first neighbours at charge 0, in a trap that the film has anyway or that the defect made."]}], "states_in_hse06": [{"charge": "0", "unpaired_electrons": 1, "carriers": "some trapped elsewhere in the film", "lowest_of_the_charges_tried_at_fermi_levels": "below 0.63 eV", "formation_energy_in_r2scan_ev": 1.61, "bonds_of_the_added_Al": "O at 1.71, O at 1.74, N at 1.81, N at 1.89 Å", "atoms_with_most_spin": [{"atom": "N20", "spin": 0.81, "from_the_added_atom_angstrom": 6.2, "bonds": "Si at 1.67, Si at 1.70 Å"}], "unpaired_electrons_tried_in_either_method": [1], "starts": {"HSE06": 3, "r²SCAN": 9}, "largest_force_ev_per_angstrom": 0.012, "relaxed_positions_of_atoms_that_moved_over_0.15_angstrom": {"O42": [2.41, 0.03, 10.24], "O52": [1.67, 0.72, 7.59], "O61": [0.99, 0.22, 5.11], "O63": [9.26, 7.52, 0.71]}}, {"charge": "−1", "unpaired_electrons": 0, "lowest_of_the_charges_tried_at_fermi_levels": "above 0.63 eV", "formation_energy_in_r2scan_ev": 1.65, "correction_included_in_hse06_ev": 0.38, "bonds_of_the_added_Al": "O at 1.71, O at 1.74, N at 1.81, N at 1.89 Å", "unpaired_electrons_tried_in_either_method": [0], "starts": {"HSE06": 1, "r²SCAN": 7}, "largest_force_ev_per_angstrom": 0.012, "relaxed_positions_of_atoms_that_moved_over_0.15_angstrom": {"O42": [2.43, 0.05, 10.26], "O52": [1.69, 0.69, 7.61], "O61": [1.01, 0.21, 5.12]}}], "notes_on_the_results": {"warnings": ["HSE06 often shares a hole between two O in silica, as at five of our six sites of Al there, where spin resonance finds it on one."]}}